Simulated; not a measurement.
{"material": "amorphous Si₇₁Li₂₉ oxide", "nominal_atomic_percent": {"Li": 11.31, "O": 61.01, "Si": 27.68}, "how_its_cells_were_made": "The learned potential PET-MAD-S 1.6 cooled 6 melts of about 100 atoms (starting temperature 4100 to 4400 K) at 110 to 120 K/ps, with its pressure corrected to DFT's, to 45% of their starting temperature, and then to 300 K in a few ps. VASP, in r²SCAN+rVV10 without spin, then relaxed each glass's atoms and volume at 0 K. Springs kept the hot anions from pairing. So fast a quench leaves more disorder than a real glass has, and the composition may really crystallise or unmix.", "cell": "Number 4 of 6. One cell's values scatter about the glass's.", "atoms_in_the_cell": {"Li": 12, "O": 62, "Si": 28}, "structure": {"method": "A learned potential's quench, last relaxed in r²SCAN+rVV10 by our DFT code.", "cubic_cell_side_angstrom": 11.165, "positions_angstrom": {"Li": [[9.13, 9.58, 3.4], [10.75, 0.65, 4.47], [1.51, 9.3, 10.57], [11.13, 4.72, 6.44], [4.1, 3.11, 0.51], [7.42, 2.12, 7.85], [3.5, 5.33, 2.8], [9.56, 8.49, 0.35], [2.17, 3.12, 3.64], [3.75, 8.79, 9.37], [5.89, 10.96, 8.33], [3.76, 11.14, 10.12]], "O": [[7.54, 1.46, 5.94], [7.35, 5.61, 10.82], [5.54, 3.71, 10.12], [7.95, 3.73, 9.09], [10.22, 4.07, 7.76], [9.8, 0.42, 10.91], [7.71, 3.91, 6.11], [6.3, 10.86, 4.54], [6.01, 7.94, 3.97], [2.97, 7.12, 7.7], [4.15, 5.21, 6.28], [2.49, 10.14, 9.0], [5.8, 2.88, 4.46], [11.03, 7.96, 4.99], [0.12, 4.03, 1.64], [9.26, 9.81, 1.64], [9.73, 5.6, 5.16], [5.41, 7.51, 6.92], [8.35, 2.91, 3.79], [5.4, 9.91, 9.8], [4.69, 1.03, 2.96], [1.8, 4.83, 7.29], [8.75, 10.3, 8.99], [7.21, 6.71, 1.94], [3.82, 3.4, 8.22], [3.04, 8.47, 11.15], [5.12, 6.83, 0.29], [3.86, 7.46, 2.47], [1.36, 1.31, 4.49], [9.62, 8.76, 7.04], [0.36, 6.98, 7.34], [5.29, 9.27, 1.19], [6.48, 2.72, 1.94], [7.86, 6.48, 6.67], [7.25, 10.93, 0.3], [3.87, 1.79, 10.36], [10.74, 6.37, 2.86], [7.23, 5.62, 4.28], [4.03, 3.53, 2.45], [2.84, 2.94, 5.77], [1.37, 6.1, 9.63], [9.04, 10.82, 4.74], [0.98, 9.55, 6.83], [5.77, 1.61, 8.41], [1.8, 4.98, 3.46], [6.21, 5.7, 8.55], [7.3, 8.31, 11.06], [3.62, 7.48, 5.07], [7.43, 8.16, 8.43], [8.69, 7.7, 3.88], [1.92, 0.82, 7.11], [3.86, 0.55, 5.42], [8.72, 1.26, 1.9], [9.28, 1.68, 8.59], [7.38, 10.19, 6.8], [10.28, 5.76, 11.14], [4.07, 9.74, 3.77], [0.07, 8.16, 10.77], [8.74, 3.87, 1.3], [0.09, 11.1, 8.76], [1.43, 6.22, 1.06], [10.25, 3.28, 10.38]], "Si": [[10.1, 6.9, 4.21], [4.19, 8.05, 0.94], [4.02, 6.81, 6.48], [8.16, 5.35, 5.59], [8.76, 11.12, 0.92], [6.74, 6.88, 0.42], [0.8, 5.38, 2.32], [11.11, 8.36, 6.58], [6.3, 9.67, 11.1], [4.74, 11.15, 4.18], [4.75, 2.49, 9.24], [10.13, 4.23, 0.52], [9.54, 3.3, 8.91], [0.5, 6.65, 10.93], [8.34, 9.33, 7.8], [8.08, 2.7, 2.18], [3.19, 4.03, 6.91], [5.2, 2.59, 2.95], [1.44, 10.69, 7.95], [2.43, 1.33, 5.66], [1.61, 6.26, 8.07], [9.81, 0.33, 9.32], [7.64, 11.06, 5.43], [6.76, 4.65, 9.67], [4.4, 8.18, 3.83], [7.24, 7.03, 3.49], [6.71, 6.94, 7.68], [7.31, 2.77, 5.02]]}}, "density": {"method": "The volume that VASP's r²SCAN+rVV10 gave after the learned potential's quench.", "known_error": "It was 4% from the measured density (root mean square) in 45 oxide glasses and dense films.", "g_per_cm3": 2.22}, "thermal_conductivity": {"method": "Calculated by the harmonic theory of Allen and Feldman, in r²SCAN+rVV10 without spin, by our plane-wave PAW DFT code. That relaxed the cell's atoms again at its volume, to 0.003 eV/Å, and found its force constants by perturbation theory, at 500 eV and Γ. They were interpolated to 4×4×4 wavevectors, with the long-ranged forces of the Born charges. A mode's diffusivity sums its couplings to the others by the heat flux, and we gave that sum's delta function a Gaussian's standard deviation of 1.4 meV, which is four spacings of the lower half of the modes. The modes have Bose–Einstein statistics, and the structure is frozen at every temperature. Anharmonicity, the long free paths of sound waves, any electrons' heat and a film's interfaces are left out.", "known_error": "It usually reads low, and it failed its check on films. For about 55 bulk oxide glasses at room temperature, it gave a median 0.8 of the measured value, and 0.65 to 1.1 for eight in ten. About a quarter of those were measured as diffusivities, which we multiplied by our own heat capacities. For 19 oxide and nitride films the median was 0.8 too, but that range was 0.5 to 1.6, and it predicted the changes between one laboratory's films no better than assuming none. In–Zn and In–Ga–Zn oxides read 0.45 to 0.75, and no oxide of Hf or Zr could be checked. Other temperatures are nearly unchecked, and the cold values can be much lower still, as Si₃N₄'s was at 100 K.", "at_300_k_w_per_m_k": 0.921, "along_x_y_and_z_at_300_k_w_per_m_k": [0.849, 0.989, 0.925], "by_temperature_w_per_m_k": {"100 K": 0.452, "150 K": 0.633, "200 K": 0.76, "250 K": 0.852, "300 K": 0.921, "400 K": 1.01, "500 K": 1.07, "600 K": 1.11}}, "dielectric_response": {"method": "Perturbation theory in r²SCAN+rVV10 by our DFT code, on a shifted 2×2×2 mesh, with the ions' part from the harmonic modes at Γ. One soft mode can dominate that part in a cell.", "known_error": "These weren't themselves checked against measurements. In 356 oxide cells both constants were a median 2% above those of a method in VASP, whose static constant erred by about 25% against measured oxides. That one was 1.6 to 1.8 times too high for five of nine films with much La or Zr, and only 0.4 to 0.6 of the four highest measured constants, those of Nb₂O₅, SrTa₂O₆, LaLuO₃ and a bismuth borate.", "electronic_dielectric_constant": 2.22, "static_dielectric_constant": 4.87, "mean_born_charges_e": {"Li": 1.04, "O": -1.61, "Si": 3.11}}, "run_times": ["r²SCAN+rVV10 relaxation, perturbation theory with a field and Allen–Feldman sums in our DFT code (102 atoms): 398 s on 16 vCPUs (AMD EPYC)."]}